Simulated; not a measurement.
{"capacitor": "A film of tetragonal (P4mm) PbTiO₃ (001), 17 cation planes thick, ending in TiO₂, at the polar bulk's lattice, on SrO-ended SrRuO₃(001) and under Au(001)", "model": "It's a periodic stack at 0 K, which starts as one domain with abrupt, coherent interfaces, though the search may move their outermost anions. The two electrodes' slabs touch across the cell's boundary, which shorts the capacitor. The cell's area is 15.0 Å², each plane has 1 of the film's cations, and the electrodes are strained onto it. All but three planes at each face of the film move sideways as one, so in its middle the octahedra can't tilt, nor the film polarise in its plane. Each electrode is centred on the fourfold axis of a simple perovskite's cell, and the stack is held to whatever symmetry it has.", "method": "Plane-wave PAW DFT in VASP 6.6.1 at 520 eV, with 6 irreducible k-points, Gaussian smearing of 0.15 eV and no spin. For each face the learned potential PET-MAD proposed structures, from the registries that keep a simple perovskite's fourfold axis, at one orientation of the electrode. Where it found several low ones, they were ranked by three DFT steps each, in a film of 9 cation planes whose middle was held as in the bulk. PET-MAD alone chose the two electrodes' registry on each other. The whole stack's atoms and its third cell vector were then relaxed in r²SCAN+rVV10, with PET-MAD proposing the steps. Every other method is a single point on that structure. A barrier is the distance from the Fermi level to the film's band edge, extrapolated to its outermost cations along the straight line of the electrostatic potential at its middle's atoms, whose slope is the field. In a polar (001) fluorite that line is fitted with a tail from each face, which falls to 31% a plane, so its field is the one that the middle would have without the faces' distortions. r²SCAN+rVV10's edges are those of a crystal that repeats the film's middle, on a Γ-centred mesh and without spin–orbit coupling. Each other method's edges are those, moved by its difference from r²SCAN+rVV10 in the bulk. r²SCAN+rVV10, PBEsol, LDA and RPBE, whose gaps are too small, are each self-consistent in the whole stack, as is TASK, whose gap is wider. The values with HSE06's edges keep r²SCAN+rVV10's potential and Fermi level in the stack. HSE06's shift of the bulk's edges is calculated with the PAW file Pb_d, and everything else with Pb_d_GW. The polarisation is the Berry phase of the crystal that repeats the middle, and the displacement field adds the electrons' response to the film's field, by PBEsol's optical permittivity. A layer's offset is null where it lacks a fifth or more of the bulk's anions. A contact is a pair within 1.2 times the sum of its covalent radii, and isn't a bond where anions lie between two metals.", "known_errors": "These ideal interfaces miss our marks against measured ones, which are rough, oxidised and full of defects. Our 52 barriers with HSE06's edges are a mean of 0.6 eV (28%) off, counting three that we couldn't calculate as wholly wrong, and their changes between electrodes 0.47 eV (94%), with 71% of signs right. In GaN the Fermi level always came out too near the valence band, by up to 1.2 eV. In our own tests, HSE06 in the whole stack differed from its edges alone by a mean of 0.15 eV, and by up to 0.7 (25%). An electrode twice as thick moved two stacks' barriers by up to 0.07 eV (3%), and Quantum ESPRESSO matched VASP's PBEsol barriers to a mean of 0.01 eV (under 1%). The barriers' changes on switching also miss our mark. Eight are a mean of 0.7 eV (130%) from measured ones, which is worse than guessing no change. SrRuO₃'s screening length on BaTiO₃ is 2.1 and 3.4 times two measured ones. An electrode twice as thick moved two stacks' changes by 0.05 eV (14 and 10%). Faces of nearly the same energy can have very different barriers, and the search can miss a lower one. Between HfO₂, Hf₀.₅Zr₀.₅O₂ and ZrO₂ on one electrode, beyond the usual shift between those films, 30% of the barriers differed by over 0.25 eV (14% of their mean), and the worst by 2.5 eV, which can reverse the change on switching. So such a difference may come from the face that was found, and not from the film or electrode.", "numerical_checks": {"polarised_upwards": "The relaxation took 33 DFT points, and left a largest force of 0.013 eV/Å. A single point with spin ended with moments of up to 1.53 µB, on Ru, and an energy 0.747 eV a cell lower. A finer k-mesh moves PBEsol's barriers by up to 0.107 eV (6.3% of its gap), and the voltage across the film from 1.101 to 1.131 V (by 3%). Spin moves r²SCAN+rVV10's barriers by up to 0.008 eV (0.4% of its gap), and the voltage across the film from 1.247 to 1.243 V (by 0%).", "polarised_downwards": "The relaxation took 25 DFT points, and left a largest force of 0.016 eV/Å. A single point with spin ended with moments of up to 1.52 µB, on Ru, and an energy 0.756 eV a cell lower. A finer k-mesh moves PBEsol's barriers by up to 0.109 eV (6.4% of its gap), and the voltage across the film from 1.148 to 1.183 V (by 3%). Spin moves r²SCAN+rVV10's barriers by up to 0.007 eV (0.3% of its gap), and the voltage across the film from 1.303 to 1.301 V (by 0%)."}, "doubts": ["Some of these results are doubtful; see the notes after them."], "the_film's_bulk": {"lattice": "stress-free", "atoms_in_its_cell": 5, "that_cell's_r²SCAN+rVV10_edges_A": [3.879, 3.879, 4.179], "angles_deg": [90.0, 90.0, 90.0], "gaps_eV": {"r²SCAN+rVV10": 2.04, "PBEsol": 1.7, "LDA": 1.64, "RPBE": 1.78, "TASK": 2.55, "HSE06": 2.94}, "the_polar_phase's_r²SCAN+rVV10_polarisation_across_the_film_uC_per_cm2": 91.8, "its_PBEsol_optical_permittivity": 6.77}, "the_bottom_electrode": {"crystal": "cubic perovskite SrRuO₃", "face": "SrO-ended SrRuO₃(001)", "r²SCAN+rVV10_bulk_a_b_c_A": [3.919, 3.919, 3.919], "principal_strains_to_fit_the_film_percent": [-1.0, -1.0], "atomic_planes": 7, "atoms_in_its_first_plane": {"Sr": 1, "O": 1}}, "the_top_electrode": {"crystal": "fcc Au", "face": "Au(001)", "r²SCAN+rVV10_bulk_a_b_c_A": [4.112, 4.112, 4.112], "principal_strains_to_fit_the_film_percent": [-5.7, -5.7], "atomic_planes": 5, "atoms_in_its_first_plane": {"Au": 2}}, "polarised_upwards": {"outcome": "Its polarisation reversed.", "between_the_outermost_cation_planes_A": 32.28, "barriers_at_the_bottom_and_top_eV": {"HSE06's edges on r²SCAN+rVV10's line-up": {"for_electrons": [1.47], "for_holes": [1.39]}, "PBEsol": {"for_electrons": [-0.3, 0.8], "for_holes": [1.92, 0.82]}, "LDA": {"for_electrons": [-0.3, 0.74], "for_holes": [1.86, 0.82]}, "RPBE": {"for_electrons": [-0.3, 0.82], "for_holes": [2.0, 0.88]}, "TASK": {"for_electrons": [-0.3, 1.16], "for_holes": [2.77, 1.31]}, "PBEsol_on_a_finer_k-mesh": {"for_electrons": [-0.23, 0.9], "for_holes": [1.84, 0.71]}, "r²SCAN+rVV10_with_spin": {"for_electrons": [-0.3, 0.94], "for_holes": [2.26, 1.02]}}, "r²SCAN+rVV10_in_the_middle": {"upward_polarisation_of_its_structure_at_no_field_uC_per_cm2": -63.4, "upward_displacement_field_uC_per_cm2": -61.1, "strain_across_the_film_percent": -3.2}, "r²SCAN+rVV10_cation_planes_from_the_bottom": {"height_A": [0.0, 1.92, 4.03, 5.96, 8.07, 10.01, 12.11, 14.05, 16.16, 18.1, 20.2, 22.14, 24.24, 26.19, 28.28, 30.27, 32.28], "cations'_offset_above_their_layer's_anions_A": [-0.18, -0.27, -0.22, -0.28, -0.23, -0.28, -0.23, -0.28, -0.23, -0.28, -0.23, -0.28, -0.23, -0.27, -0.24, -0.22, -0.25], "that_offset_in_the_bulk_A": [0.34, 0.47, 0.34, 0.47, 0.34, 0.47, 0.34, 0.47, 0.34, 0.47, 0.34, 0.47, 0.34, 0.47, 0.34, 0.47, 0.34], "states_at_the_Fermi_level_per_eV_and_cation": [0.18, 0.0036, 0.22, 0.0017, 0.026, 0.0003, 0.00037, 3.3e-05, 7.4e-06, 8e-06, 1.5e-05, 4.4e-05, 0.00013, 0.00045, 0.002, 0.0075, 0.019], "cations'_mean_Bader_charge_e": [2.28, 1.43, 2.31, 1.43, 2.32, 1.44, 2.32, 1.44, 2.32, 1.44, 2.32, 1.44, 2.32, 1.43, 2.32, 1.44, 2.26]}, "r²SCAN+rVV10_interfaces": {"bottom": {"outermost_cations_to_the_electrode's_first_plane_A": 1.94, "that_plane's_buckling_A": 0.26, "outermost_non-metals'_heights_beyond_those_cations_A": {"O": [-0.18, -0.18]}, "contacts_from_the_film_to_the_electrode": [{"pair": "Ti–O", "per_nm2": 6.6, "shortest_and_mean_A": [1.8, 1.8]}, {"pair": "O–Sr", "per_nm2": 26.6, "shortest_and_mean_A": [2.97, 2.97]}, {"pair": "Ti–Sr", "per_nm2": 26.6, "shortest_and_mean_A": [3.43, 3.43]}, {"pair": "Pb–Sr", "per_nm2": 6.6, "shortest_and_mean_A": [3.99, 3.99]}], "the_film_is_reconstructed_here": "Its atoms under the outermost cations lie up to 0.6 Å from the bulk's sites.", "Bader_charge_of_the_electrode's_nearer_half_e_per_nm2": -0.1, "outermost_non-metals'_mean_Bader_charges_e": {"O": -1.29}, "search": "Of 2 structures relaxed on PET-MAD, no other was distinct and low enough to try in DFT."}, "top": {"outermost_cations_to_the_electrode's_first_plane_A": 2.56, "that_plane's_buckling_A": 0.0, "outermost_non-metals'_heights_beyond_those_cations_A": {"O": [0.25, 0.25]}, "contacts_from_the_film_to_the_electrode": [{"pair": "O–Au", "per_nm2": 13.3, "shortest_and_mean_A": [2.31, 2.31]}, {"pair": "Ti–Au", "per_nm2": 26.6, "shortest_and_mean_A": [3.21, 3.21]}], "Bader_charge_of_the_electrode's_nearer_half_e_per_nm2": 1.4, "outermost_non-metals'_mean_Bader_charges_e": {"O": -1.16}, "search": "PET-MAD relaxed 4 structures, and DFT tried 2. In J/m² over the chosen one, as the mean of both polarities, they had 0.00, 0.23 in r²SCAN+rVV10, roughly, and 0.00, 0.26 on PET-MAD."}}, "r²SCAN+rVV10_structure": {"formula": "Ti9O36Pb8Au10Sr4Ru3", "cell_A": [[3.879, 0.0, 0.0], [0.0, 3.879, 0.0], [0.0, 0.0, 60.571]], "atoms_x_y_z_A": "O 1.94 1.94 -13.92; Sr 0.00 0.00 -13.86; Ru 1.94 1.94 -11.97; O 0.00 1.94 -11.92; O 1.94 0.00 -11.92; Sr 0.00 0.00 -9.92; O 1.94 1.94 -9.88; Ru 1.94 1.94 -7.91; O 0.00 1.94 -7.87; O 1.94 0.00 -7.87; Sr 0.00 0.00 -5.94; O 1.94 1.94 -5.86; Ru 1.94 1.94 -3.89; O 0.00 1.94 -3.79; O 1.94 0.00 -3.79; Sr 0.00 0.00 -2.07; O 1.94 1.94 -1.80; Ti 1.94 1.94 0.00; O 1.94 0.00 0.18; O 0.00 1.94 0.18; Pb 0.00 0.00 1.92; O 1.94 1.94 2.20; Ti 1.94 1.94 4.03; O 1.94 0.00 4.25; O 0.00 1.94 4.25; Pb 0.00 0.00 5.96; O 1.94 1.94 6.24; Ti 1.94 1.94 8.07; O 1.94 0.00 8.30; O 0.00 1.94 8.30; Pb 0.00 0.00 10.01; O 1.94 1.94 10.29; Ti 1.94 1.94 12.11; O 1.94 0.00 12.34; O 0.00 1.94 12.34; Pb 0.00 0.00 14.05; O 1.94 1.94 14.33; Ti 1.94 1.94 16.16; O 1.94 0.00 16.39; O 0.00 1.94 16.39; Pb 0.00 0.00 18.10; O 1.94 1.94 18.38; Ti 1.94 1.94 20.20; O 1.94 0.00 20.43; O 0.00 1.94 20.43; Pb 0.00 0.00 22.14; O 1.94 1.94 22.42; Ti 1.94 1.94 24.24; O 1.94 0.00 24.47; O 0.00 1.94 24.47; Pb 0.00 0.00 26.19; O 1.94 1.94 26.46; Ti 1.94 1.94 28.28; O 1.94 0.00 28.52; O 0.00 1.94 28.52; Pb 0.00 0.00 30.27; O 1.94 1.94 30.49; Ti 1.94 1.94 32.28; O 1.94 0.00 32.53; O 0.00 1.94 32.53; Au 1.94 0.00 34.84; Au 0.00 1.94 34.84; Au 1.94 1.94 37.05; Au 0.00 0.00 37.06; Au 1.94 0.00 39.32; Au 0.00 1.94 39.32; Au 1.94 1.94 41.55; Au 0.00 0.00 41.55; Au 1.94 0.00 43.81; Au 0.00 1.94 43.81"}}, "polarised_downwards": {"outcome": "It stays polar, with 70% of the bulk's polarisation across its middle.", "between_the_outermost_cation_planes_A": 32.35, "barriers_at_the_bottom_and_top_eV": {"HSE06's edges on r²SCAN+rVV10's line-up": {"for_electrons": [1.47], "for_holes": [1.39]}, "PBEsol": {"for_electrons": [-0.35, 0.79], "for_holes": [1.97, 0.82]}, "LDA": {"for_electrons": [-0.35, 0.74], "for_holes": [1.91, 0.82]}, "RPBE": {"for_electrons": [-0.35, 0.82], "for_holes": [2.05, 0.88]}, "TASK": {"for_electrons": [-0.37, 1.16], "for_holes": [2.84, 1.31]}, "PBEsol_on_a_finer_k-mesh": {"for_electrons": [-0.28, 0.9], "for_holes": [1.9, 0.71]}, "r²SCAN+rVV10_with_spin": {"for_electrons": [-0.36, 0.94], "for_holes": [2.32, 1.02]}}, "r²SCAN+rVV10_in_the_middle": {"upward_polarisation_of_its_structure_at_no_field_uC_per_cm2": -64.7, "upward_displacement_field_uC_per_cm2": -62.3, "strain_across_the_film_percent": -3.0}, "r²SCAN+rVV10_cation_planes_from_the_bottom": {"height_A": [0.0, 1.92, 4.02, 5.95, 8.06, 9.99, 12.1, 14.05, 16.16, 18.1, 20.21, 22.16, 24.27, 26.22, 28.33, 30.32, 32.35], "cations'_offset_above_their_layer's_anions_A": [-0.18, -0.27, -0.22, -0.29, -0.23, -0.29, -0.23, -0.29, -0.24, -0.29, -0.24, -0.29, -0.24, -0.29, -0.25, -0.24, -0.26], "that_offset_in_the_bulk_A": [-0.34, -0.47, -0.34, -0.47, -0.34, -0.47, -0.34, -0.47, -0.34, -0.47, -0.34, -0.47, -0.34, -0.47, -0.34, -0.47, -0.34], "states_at_the_Fermi_level_per_eV_and_cation": [0.2, 0.004, 0.28, 0.0021, 0.054, 0.00052, 0.0011, 5.6e-05, 1.4e-05, 9.6e-06, 1.3e-05, 3.4e-05, 0.00011, 0.00036, 0.0018, 0.0065, 0.018], "cations'_mean_Bader_charge_e": [2.28, 1.43, 2.31, 1.43, 2.32, 1.43, 2.32, 1.43, 2.32, 1.44, 2.32, 1.44, 2.32, 1.43, 2.32, 1.44, 2.26]}, "r²SCAN+rVV10_interfaces": {"bottom": {"outermost_cations_to_the_electrode's_first_plane_A": 1.93, "that_plane's_buckling_A": 0.26, "outermost_non-metals'_heights_beyond_those_cations_A": {"O": [-0.18, -0.18]}, "contacts_from_the_film_to_the_electrode": [{"pair": "Ti–O", "per_nm2": 6.6, "shortest_and_mean_A": [1.8, 1.8]}, {"pair": "O–Sr", "per_nm2": 26.6, "shortest_and_mean_A": [2.96, 2.96]}, {"pair": "Ti–Sr", "per_nm2": 26.6, "shortest_and_mean_A": [3.43, 3.43]}, {"pair": "Pb–Sr", "per_nm2": 6.6, "shortest_and_mean_A": [3.98, 3.98]}], "Bader_charge_of_the_electrode's_nearer_half_e_per_nm2": -0.1, "outermost_non-metals'_mean_Bader_charges_e": {"O": -1.29}, "search": "Of 2 structures relaxed on PET-MAD, no other was distinct and low enough to try in DFT."}, "top": {"outermost_cations_to_the_electrode's_first_plane_A": 2.58, "that_plane's_buckling_A": 0.0, "outermost_non-metals'_heights_beyond_those_cations_A": {"O": [0.26, 0.26]}, "contacts_from_the_film_to_the_electrode": [{"pair": "O–Au", "per_nm2": 13.3, "shortest_and_mean_A": [2.32, 2.32]}, {"pair": "Ti–Au", "per_nm2": 26.6, "shortest_and_mean_A": [3.23, 3.23]}], "Bader_charge_of_the_electrode's_nearer_half_e_per_nm2": 1.45, "outermost_non-metals'_mean_Bader_charges_e": {"O": -1.16}, "search": "PET-MAD relaxed 4 structures, and DFT tried 2. In J/m² over the chosen one, as the mean of both polarities, they had 0.00, 0.23 in r²SCAN+rVV10, roughly, and 0.00, 0.26 on PET-MAD."}}, "r²SCAN+rVV10_structure": {"formula": "Ti9O36Pb8Sr4Ru3Au10", "cell_A": [[3.879, 0.0, 0.0], [0.0, 3.879, 0.0], [0.0, 0.0, 60.567]], "atoms_x_y_z_A": "O 1.94 1.94 -13.89; Sr 0.00 0.00 -13.81; Ru 1.94 1.94 -11.95; O 0.00 1.94 -11.89; O 1.94 0.00 -11.89; Sr 0.00 0.00 -9.89; O 1.94 1.94 -9.85; Ru 1.94 1.94 -7.89; O 0.00 1.94 -7.85; O 1.94 0.00 -7.85; Sr 0.00 0.00 -5.93; O 1.94 1.94 -5.85; Ru 1.94 1.94 -3.88; O 0.00 1.94 -3.78; O 1.94 0.00 -3.78; Sr 0.00 0.00 -2.06; O 1.94 1.94 -1.80; Ti 1.94 1.94 0.00; O 1.94 0.00 0.18; O 0.00 1.94 0.18; Pb 0.00 0.00 1.92; O 1.94 1.94 2.19; Ti 1.94 1.94 4.02; O 1.94 0.00 4.24; O 0.00 1.94 4.24; Pb 0.00 0.00 5.95; O 1.94 1.94 6.23; Ti 1.94 1.94 8.06; O 1.94 0.00 8.29; O 0.00 1.94 8.29; Pb 0.00 0.00 9.99; O 1.94 1.94 10.28; Ti 1.94 1.94 12.10; O 1.94 0.00 12.34; O 0.00 1.94 12.34; Pb 0.00 0.00 14.05; O 1.94 1.94 14.33; Ti 1.94 1.94 16.16; O 1.94 0.00 16.39; O 0.00 1.94 16.39; Pb 0.00 0.00 18.10; O 1.94 1.94 18.39; Ti 1.94 1.94 20.21; O 1.94 0.00 20.45; O 0.00 1.94 20.45; Pb 0.00 0.00 22.16; O 1.94 1.94 22.45; Ti 1.94 1.94 24.27; O 1.94 0.00 24.51; O 0.00 1.94 24.51; Pb 0.00 0.00 26.22; O 1.94 1.94 26.51; Ti 1.94 1.94 28.33; O 1.94 0.00 28.58; O 0.00 1.94 28.58; Pb 0.00 0.00 30.32; O 1.94 1.94 30.56; Ti 1.94 1.94 32.35; O 1.94 0.00 32.61; O 0.00 1.94 32.61; Au 1.94 0.00 34.93; Au 0.00 1.94 34.93; Au 1.94 1.94 37.14; Au 0.00 0.00 37.14; Au 1.94 0.00 39.40; Au 0.00 1.94 39.40; Au 1.94 1.94 41.63; Au 0.00 0.00 41.63; Au 1.94 0.00 43.89; Au 0.00 1.94 43.89"}}, "notes_on_the_results": {"doubts": ["The top electrode is strained by up to 5.7%.", "With the film polarised upwards, it didn't keep its starting state throughout. Its polarisation reversed.", "With the film polarised upwards, a finer k-mesh moves PBEsol's barriers by up to 0.107 eV (6.3% of its gap), and the voltage across the film from 1.101 to 1.131 V (by 3%).", "With the film polarised upwards, in r²SCAN+rVV10 a band edge at a face is past the Fermi level, so carriers have spilled into the film. ", "With the film polarised downwards, a finer k-mesh moves PBEsol's barriers by up to 0.109 eV (6.4% of its gap), and the voltage across the film from 1.148 to 1.183 V (by 3%).", "With the film polarised downwards, in r²SCAN+rVV10 a band edge at a face is past the Fermi level, so carriers have spilled into the film. "]}, "run_times": ["r²SCAN+rVV10 relaxation of the film's bulk crystal in VASP (5 atoms): 538 s on 32 vCPUs (AMD EPYC).", "r²SCAN+rVV10, PBEsol, LDA, RPBE, TASK band edges of the film's bulk crystal in VASP (5 atoms): 48 s on 32 vCPUs (AMD EPYC).", "r²SCAN+rVV10, HSE06 band edges of the film's bulk crystal in VASP (5 atoms): 689 s on 32 vCPUs (AMD EPYC).", "r²SCAN+rVV10 Berry phases and PBEsol optical permittivity of the film's bulk crystal in VASP (5 atoms): 880 s on 32 vCPUs (AMD EPYC).", "r²SCAN+rVV10 relaxation of an electrode's bulk crystal in VASP, 2 runs (4 to 5 atoms): 206 to 482 s each on 16 vCPUs (AMD EPYC).", "search for an interface's structure with the learned potential PET-MAD, 4 runs (28 to 35 atoms): 25 to 52 s each on 8 vCPUs (AMD EPYC).", "first relaxation of a capacitor with the learned potential PET-MAD, 4 runs (33 to 70 atoms): 11 to 20 s each on 8 vCPUs (AMD EPYC).", "r²SCAN+rVV10 relaxation of a capacitor in VASP, with steps from PET-MAD, 11 runs (33 to 70 atoms): 798 to 5,236 s each on 32 vCPUs (AMD EPYC, Intel Xeon).", "search for the contact between two electrodes with the learned potential PET-MAD (27 atoms): 75 s on 32 vCPUs (AMD EPYC).", "r²SCAN+rVV10 single point of a capacitor in VASP, with Bader charges by critic2, 4 runs (70 atoms): 747 to 1,161 s each on 32 vCPUs (AMD EPYC, Intel Xeon).", "PBEsol, LDA, RPBE single points of a capacitor in VASP, 2 runs (70 atoms): 718 to 738 s each on 32 vCPUs (AMD EPYC).", "PBEsol single point of a capacitor in VASP, 2 runs (70 atoms): 1,061 to 1,150 s each on 32 vCPUs (AMD EPYC, Intel Xeon).", "r²SCAN+rVV10 single point of a capacitor with spin in VASP, 2 runs (70 atoms): 4,153 to 6,695 s each on 32 vCPUs (Intel Xeon).", "TASK single point of a capacitor in VASP, 2 runs (70 atoms): 648 to 814 s each on 32 vCPUs (AMD EPYC).", "r²SCAN+rVV10 band edges and Berry phase of a crystal that repeats the film's middle in VASP, 2 runs (5 atoms): 92 to 94 s each on 32 vCPUs (Intel Xeon)."]}